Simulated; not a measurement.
{"material": "In₀.₀₆₂₅Al₀.₁₂₅Ga₀.₈₁₂₅N/In₀.₀₆₂₅Al₀.₃₁₂₅Ga₀.₆₂₅N on GaN(0001)", "family": "junctions of wurtzite nitrides and oxides", "design": {"substrate": "GaN", "face": "0001", "first": "In0.0625Al0.125Ga0.8125N", "second": "In0.0625Al0.3125Ga0.625N"}, "junction": "In₀.₀₆₂₅Al₀.₁₂₅Ga₀.₈₁₂₅N/In₀.₀₆₂₅Al₀.₃₁₂₅Ga₀.₆₂₅N on GaN(0001)", "substrate": "GaN", "face": "0001", "method": "VASP. Each layer is strained to the substrate's lattice and relaxed in r²SCAN+rVV10. Its band edges are HSE06's, plus the shift that spin–orbit coupling gives the valence edge in r²SCAN. A superlattice of the two, relaxed in r²SCAN, lines them up. An alloy's conduction edge is the centre of its lowest unfolded valley.", "check_against_measurements": {"summary": "Against ten measured wurtzite junctions, all with GaN or ZnO as one side, changes in the barrier for holes were worse than predicting none. That comes from ScAlN on GaN, which missed a second-hand value (Jin et al., 2020, as quoted by Lonergan et al., 2026) by 0.79 eV. Our DFT code gives the same barrier within 0.01, and the cause is unchecked. Scandium was left out of these rules after that was seen. The other nine missed by 0.07 on average, where their measured barriers average only 0.11 and none is over 0.25, so they miss the bar too. Of four barriers for electrons, two came out at about half the measured value, and one at over twice it. Larger barriers are unchecked, and the gaps weren't scored.", "properties": {"barrier for electrons": {"bar": "missed, with only four measured junctions against the six needed, which were 0.18 eV off on barriers that average 0.33", "least_change_taken_as_resolved": "0.35 eV"}, "barrier for holes": {"bar": "missed, with an error in a change of 0.25 eV, or 0.09 without one junction with scandium, where predicting no change has 0.17 and the bar is half of that", "least_change_taken_as_resolved": "0.35 eV"}}, "failed": {"barrier for holes, counting one junction with scandium, which was then left out of the family": "an error in a change of 0.25 eV, against a bar of 0.09 and 0.17 for predicting no change"}}, "limits": "The atoms are at rest and the interfaces abrupt. Each layer is taken as coherent and uniform, whether or not it could be grown so. This method's gaps are mostly too small, by up to about 0.3 eV in cubic III–V compounds, 0.5 in cubic II–VI ones and 0.9 in ZnO, so it can close a narrow gap that is really open. On this polar face the layers' polarisation gives them fields. The barriers are the steps at the interfaces, without those. An alloy's small cell can split its top valence bands without any strain, which lifts its valence edge. The small cell also mixes the valleys, so the conduction edge can lie 0.3 eV above the cell's lowest level, and is then uncertain by about 0.1. The line-up is the mean over two cuts of the alloy's cell, of which the first is shown.", "definition": "A barrier is the step in energy that a carrier meets in passing from the first layer into the second, as the mean of the superlattice's two interfaces. For electrons it is the second layer's conduction edge less the first's, and for holes the first layer's valence edge less the second's.", "barriers_eV": {"HSE06": {"electrons": 0.216, "holes": 0.095}, "HSE06 with spin–orbit coupling": {"electrons": 0.216, "holes": 0.092}}, "alignment_as_calculated": "of type I, with both carriers in the first layer, though its smaller barrier is near enough to zero for the method's error to change the type", "fields_along_0001_in_the_superlattices_layers_MV_per_cm": [-0.6, 1.0], "first_layer": {"material": "In0.0625Al0.125Ga0.8125N", "cell": "one special quasirandom structure of 32 atoms", "unstrained_a_by_Vegards_law_A": 3.194, "mean_strain_in_plane_percent": -0.38, "strain_along_growth_axis_percent": 0.31, "mean_tensile_stress_in_plane_GPa": -1.6, "mean_bond_lengths_A": {"Al–N": 1.896, "Ga–N": 1.948, "In–N": 2.091}, "band_gap_eV": {"HSE06": 3.161, "HSE06 with spin–orbit coupling": 3.163}, "HSE06_valleys_above_conduction_edge_eV": {"Γ": [0.0], "U": [2.12, 2.12, 2.12], "K": [2.96], "M": [3.13, 3.1, 3.08]}, "r2SCAN_splitting_of_top_two_valence_bands_by_strain_and_the_cells_low_symmetry_eV": 0.028, "structure_before_relaxing": {"cell_A": [[6.364, 0.0, 0.0], [-3.182, 5.511, 0.0], [0.0, 0.0, 10.399]], "symbols": ["Al", "N", "Ga", "N", "Ga", "N", "Ga", "N", "Ga", "N", "Al", "N", "Ga", "N", "Ga", "N", "Ga", "N", "Ga", "N", "Ga", "N", "Ga", "N", "Ga", "N", "Ga", "N", "In", "N", "Ga", "N"], "positions_A": [[0.0, 1.837, 1.3], [0.0, 1.837, 3.25], [1.591, 0.919, 3.9], [1.591, 0.919, 0.65], [0.0, 1.837, 6.5], [0.0, 1.837, 8.45], [1.591, 0.919, 9.1], [1.591, 0.919, 5.85], [-1.591, 4.593, 1.3], [-1.591, 4.593, 3.25], [0.0, 3.674, 3.9], [0.0, 3.674, 0.65], [-1.591, 4.593, 6.5], [-1.591, 4.593, 8.45], [0.0, 3.674, 9.1], [0.0, 3.674, 5.85], [3.182, 1.837, 1.3], [3.182, 1.837, 3.25], [4.773, 0.919, 3.9], [4.773, 0.919, 0.65], [3.182, 1.837, 6.5], [3.182, 1.837, 8.45], [4.773, 0.919, 9.1], [4.773, 0.919, 5.85], [1.591, 4.593, 1.3], [1.591, 4.593, 3.25], [3.182, 3.674, 3.9], [3.182, 3.674, 0.65], [1.591, 4.593, 6.5], [1.591, 4.593, 8.45], [3.182, 3.674, 9.1], [3.182, 3.674, 5.85]]}, "structure_after_relaxing": {"cell_A": [[6.364, 0.0, 0.0], [-3.182, 5.511, 0.0], [0.0, 0.0, 10.408]], "symbols": ["Al", "N", "Ga", "N", "Ga", "N", "Ga", "N", "Ga", "N", "Al", "N", "Ga", "N", "Ga", "N", "Ga", "N", "Ga", "N", "Ga", "N", "Ga", "N", "Ga", "N", "Ga", "N", "In", "N", "Ga", "N"], "positions_A": [[0.005, 1.837, 1.309], [0.011, 1.872, 3.201], [1.584, 0.921, 3.892], [1.551, 0.938, 0.661], [-0.008, 1.85, 6.482], [-0.003, 1.843, 8.449], [1.587, 0.919, 9.103], [1.59, 0.919, 5.858], [-1.588, 4.602, 1.311], [-1.556, 4.585, 3.256], [-0.014, 3.659, 3.85], [-0.009, 3.629, 0.699], [-1.581, 4.579, 6.481], [-1.585, 4.589, 8.455], [-0.016, 3.662, 9.159], [-0.094, 3.616, 5.728], [3.173, 1.831, 1.3], [3.171, 1.831, 3.237], [4.781, 0.938, 3.855], [4.81, 0.946, 0.704], [3.191, 1.84, 6.494], [3.187, 1.836, 8.465], [4.779, 0.939, 9.157], [4.775, 1.026, 5.788], [1.588, 4.591, 1.307], [1.557, 4.573, 3.276], [3.197, 3.668, 3.866], [3.19, 3.672, 0.682], [1.578, 4.589, 6.516], [1.587, 4.594, 8.631], [3.199, 3.668, 9.145], [3.274, 3.621, 5.799]]}}, "second_layer": {"material": "In0.0625Al0.3125Ga0.625N", "cell": "one special quasirandom structure of 32 atoms", "unstrained_a_by_Vegards_law_A": 3.179, "mean_strain_in_plane_percent": 0.09, "strain_along_growth_axis_percent": 0.2, "mean_tensile_stress_in_plane_GPa": 0.6, "mean_bond_lengths_A": {"Al–N": 1.906, "Ga–N": 1.95, "In–N": 2.089}, "band_gap_eV": {"HSE06": 3.472, "HSE06 with spin–orbit coupling": 3.471}, "HSE06_valleys_above_conduction_edge_eV": {"Γ": [0.0], "U": [1.9, 1.89, 1.91], "K": [2.63], "M": [2.78, 2.75, 2.79]}, "r2SCAN_splitting_of_top_two_valence_bands_by_strain_and_the_cells_low_symmetry_eV": 0.034, "structure_before_relaxing": {"cell_A": [[6.364, 0.0, 0.0], [-3.182, 5.511, 0.0], [0.0, 0.0, 10.29]], "symbols": ["Al", "N", "Ga", "N", "Al", "N", "Ga", "N", "Ga", "N", "Ga", "N", "Al", "N", "Ga", "N", "Ga", "N", "In", "N", "Ga", "N", "Al", "N", "Ga", "N", "Ga", "N", "Al", "N", "Ga", "N"], "positions_A": [[0.0, 1.837, 1.286], [0.0, 1.837, 3.216], [1.591, 0.919, 3.859], [1.591, 0.919, 0.643], [0.0, 1.837, 6.431], [0.0, 1.837, 8.361], [1.591, 0.919, 9.004], [1.591, 0.919, 5.788], [-1.591, 4.593, 1.286], [-1.591, 4.593, 3.216], [0.0, 3.674, 3.859], [0.0, 3.674, 0.643], [-1.591, 4.593, 6.431], [-1.591, 4.593, 8.361], [0.0, 3.674, 9.004], [0.0, 3.674, 5.788], [3.182, 1.837, 1.286], [3.182, 1.837, 3.216], [4.773, 0.919, 3.859], [4.773, 0.919, 0.643], [3.182, 1.837, 6.431], [3.182, 1.837, 8.361], [4.773, 0.919, 9.004], [4.773, 0.919, 5.788], [1.591, 4.593, 1.286], [1.591, 4.593, 3.216], [3.182, 3.674, 3.859], [3.182, 3.674, 0.643], [1.591, 4.593, 6.431], [1.591, 4.593, 8.361], [3.182, 3.674, 9.004], [3.182, 3.674, 5.788]]}, "structure_after_relaxing": {"cell_A": [[6.364, 0.0, 0.0], [-3.182, 5.511, 0.0], [0.0, 0.0, 10.317]], "symbols": ["Al", "N", "Ga", "N", "Al", "N", "Ga", "N", "Ga", "N", "Ga", "N", "Al", "N", "Ga", "N", "Ga", "N", "In", "N", "Ga", "N", "Al", "N", "Ga", "N", "Ga", "N", "Al", "N", "Ga", "N"], "positions_A": [[0.009, 1.844, 1.233], [0.091, 1.895, 3.112], [1.579, 0.935, 3.863], [1.555, 0.925, 0.645], [0.009, 1.843, 6.492], [-0.024, 1.821, 8.38], [1.585, 0.907, 9.015], [1.55, 0.907, 5.845], [-1.586, 4.593, 1.286], [-1.589, 4.592, 3.252], [0.011, 3.66, 3.874], [-0.01, 3.64, 0.635], [-1.59, 4.593, 6.425], [-1.587, 4.594, 8.32], [-0.006, 3.675, 9.004], [0.006, 3.667, 5.869], [3.174, 1.841, 1.234], [3.088, 1.892, 3.177], [4.782, 0.924, 3.892], [4.812, 0.938, 0.608], [3.167, 1.842, 6.493], [3.211, 1.817, 8.44], [4.784, 0.915, 9.006], [4.809, 0.898, 6.008], [1.588, 4.583, 1.236], [1.587, 4.486, 3.172], [3.169, 3.673, 3.875], [3.195, 3.684, 0.626], [1.588, 4.581, 6.491], [1.59, 4.623, 8.384], [3.191, 3.684, 9.004], [3.173, 3.712, 5.855]]}}, "superlattice_before_relaxing": {"cell_A": [[6.364, 0.0, 0.0], [-3.182, 5.511, 0.0], [0.0, 0.0, 31.087]], "symbols": ["Al", "N", "Ga", "N", "Ga", "N", "Ga", "N", "Ga", "N", "Al", "N", "Ga", "N", "Ga", "N", "Ga", "N", "Ga", "N", "Ga", "N", "Ga", "N", "Ga", "N", "Ga", "N", "In", "N", "Ga", "N", "Al", "N", "Ga", "N", "Ga", "N", "Al", "N", "Ga", "N", "Ga", "N", "Ga", "N", "Ga", "N", "Al", "N", "Ga", "N", "Al", "N", "Ga", "N", "Ga", "N", "Ga", "N", "Al", "N", "Ga", "N", "Ga", "N", "In", "N", "Ga", "N", "Al", "N", "Ga", "N", "Ga", "N", "Al", "N", "Ga", "N", "Al", "N", "Ga", "N", "Ga", "N", "Ga", "N", "Ga", "N", "In", "N", "Ga", "N", "Ga", "N"], "positions_A": [[0.005, 1.837, 1.309], [0.011, 1.872, 3.201], [1.584, 0.921, 3.892], [1.551, 0.938, 0.661], [-0.008, 1.85, 6.482], [-0.003, 1.843, 8.449], [1.587, 0.919, 9.103], [1.59, 0.919, 5.858], [-1.588, 4.602, 1.311], [-1.556, 4.585, 3.256], [-0.014, 3.659, 3.85], [-0.009, 3.629, 0.699], [-1.581, 4.579, 6.481], [-1.585, 4.589, 8.455], [-0.016, 3.662, 9.159], [-0.094, 3.616, 5.728], [3.173, 1.831, 1.3], [3.171, 1.831, 3.237], [4.781, 0.938, 3.855], [4.81, 0.946, 0.704], [3.191, 1.84, 6.494], [3.187, 1.836, 8.465], [4.779, 0.939, 9.157], [4.775, 1.026, 5.788], [1.588, 4.591, 1.307], [1.557, 4.573, 3.276], [3.197, 3.668, 3.866], [3.19, 3.672, 0.682], [1.578, 4.589, 6.516], [1.587, 4.594, 8.631], [3.199, 3.668, 9.145], [3.274, 3.621, 5.799], [0.005, 1.837, 11.717], [0.011, 1.872, 13.609], [1.584, 0.921, 14.3], [1.551, 0.938, 11.069], [-1.588, 4.602, 11.719], [-1.556, 4.585, 13.664], [-0.014, 3.659, 14.258], [-0.009, 3.629, 11.107], [3.173, 1.831, 11.708], [3.171, 1.831, 13.645], [4.781, 0.938, 14.263], [4.81, 0.946, 11.112], [1.588, 4.591, 11.715], [1.557, 4.573, 13.684], [3.197, 3.668, 14.274], [3.19, 3.672, 11.09], [0.009, 1.844, 16.845], [0.091, 1.895, 18.724], [1.579, 0.935, 19.475], [1.555, 0.925, 16.257], [0.009, 1.843, 22.104], [-0.024, 1.821, 23.992], [1.585, 0.907, 24.627], [1.55, 0.907, 21.457], [-1.586, 4.593, 16.898], [-1.589, 4.592, 18.864], [0.011, 3.66, 19.486], [-0.01, 3.64, 16.247], [-1.59, 4.593, 22.037], [-1.587, 4.594, 23.932], [-0.006, 3.675, 24.616], [0.006, 3.667, 21.48], [3.174, 1.841, 16.846], [3.088, 1.892, 18.789], [4.782, 0.924, 19.504], [4.812, 0.938, 16.22], [3.167, 1.842, 22.105], [3.211, 1.817, 24.052], [4.784, 0.915, 24.618], [4.809, 0.898, 21.62], [1.588, 4.583, 16.848], [1.587, 4.486, 18.784], [3.169, 3.673, 19.487], [3.195, 3.684, 16.238], [1.588, 4.581, 22.103], [1.59, 4.623, 23.996], [3.191, 3.684, 24.616], [3.173, 3.712, 21.466], [0.009, 1.844, 27.162], [0.091, 1.895, 29.041], [1.579, 0.935, 29.792], [1.555, 0.925, 26.574], [-1.586, 4.593, 27.215], [-1.589, 4.592, 29.181], [0.011, 3.66, 29.803], [-0.01, 3.64, 26.564], [3.174, 1.841, 27.163], [3.088, 1.892, 29.106], [4.782, 0.924, 29.821], [4.812, 0.938, 26.536], [1.588, 4.583, 27.165], [1.587, 4.486, 29.1], [3.169, 3.673, 29.804], [3.195, 3.684, 26.555]]}, "superlattice_after_relaxing": {"cell_A": [[6.364, 0.0, 0.0], [-3.182, 5.511, 0.0], [0.0, 0.0, 31.087]], "symbols": ["Al", "N", "Ga", "N", "Ga", "N", "Ga", "N", "Ga", "N", "Al", "N", "Ga", "N", "Ga", "N", "Ga", "N", "Ga", "N", "Ga", "N", "Ga", "N", "Ga", "N", "Ga", "N", "In", "N", "Ga", "N", "Al", "N", "Ga", "N", "Ga", "N", "Al", "N", "Ga", "N", "Ga", "N", "Ga", "N", "Ga", "N", "Al", "N", "Ga", "N", "Al", "N", "Ga", "N", "Ga", "N", "Ga", "N", "Al", "N", "Ga", "N", "Ga", "N", "In", "N", "Ga", "N", "Al", "N", "Ga", "N", "Ga", "N", "Al", "N", "Ga", "N", "Al", "N", "Ga", "N", "Ga", "N", "Ga", "N", "Ga", "N", "In", "N", "Ga", "N", "Ga", "N"], "positions_A": [[0.015, 1.844, 1.342], [0.024, 1.883, 3.231], [1.589, 0.919, 3.909], [1.545, 0.941, 0.662], [-0.005, 1.853, 6.494], [0.003, 1.846, 8.464], [1.592, 0.925, 9.122], [1.594, 0.92, 5.876], [-1.589, 4.594, 1.289], [-1.552, 4.583, 3.252], [-0.014, 3.663, 3.878], [0.001, 3.623, 0.668], [-1.578, 4.584, 6.506], [-1.58, 4.594, 8.479], [-0.01, 3.664, 9.171], [-0.094, 3.623, 5.753], [3.158, 1.839, 1.328], [3.168, 1.84, 3.264], [4.785, 0.942, 3.86], [4.809, 0.934, 0.854], [3.196, 1.842, 6.508], [3.192, 1.84, 8.482], [4.784, 0.943, 9.17], [4.779, 1.031, 5.799], [1.583, 4.569, 1.353], [1.559, 4.565, 3.315], [3.205, 3.671, 3.891], [3.174, 3.673, 0.659], [1.583, 4.595, 6.529], [1.593, 4.599, 8.647], [3.204, 3.671, 9.16], [3.281, 3.626, 5.823], [0.006, 1.842, 11.733], [0.005, 1.879, 13.628], [1.584, 0.921, 14.292], [1.557, 0.943, 11.094], [-1.582, 4.601, 11.731], [-1.55, 4.58, 13.679], [0.001, 3.669, 14.274], [-0.004, 3.631, 11.119], [3.184, 1.835, 11.728], [3.184, 1.834, 13.672], [4.786, 0.925, 14.3], [4.816, 0.952, 11.124], [1.591, 4.597, 11.719], [1.557, 4.579, 13.682], [3.188, 3.681, 14.281], [3.195, 3.675, 11.106], [0.015, 1.856, 16.835], [0.093, 1.901, 18.71], [1.575, 0.932, 19.463], [1.553, 0.93, 16.238], [0.004, 1.841, 22.087], [-0.029, 1.818, 23.972], [1.581, 0.906, 24.607], [1.545, 0.903, 21.441], [-1.581, 4.588, 16.863], [-1.589, 4.591, 18.836], [0.006, 3.661, 19.477], [-0.008, 3.634, 16.172], [-1.594, 4.591, 22.026], [-1.591, 4.591, 23.916], [-0.009, 3.672, 24.598], [0.001, 3.666, 21.467], [3.164, 1.846, 16.848], [3.083, 1.892, 18.783], [4.782, 0.922, 19.478], [4.809, 0.941, 16.266], [3.165, 1.84, 22.083], [3.208, 1.815, 24.029], [4.78, 0.912, 24.598], [4.807, 0.896, 21.595], [1.58, 4.57, 16.833], [1.582, 4.481, 18.767], [3.168, 3.675, 19.473], [3.19, 3.68, 16.22], [1.585, 4.581, 22.086], [1.586, 4.621, 23.976], [3.186, 3.681, 24.599], [3.171, 3.713, 21.45], [0.004, 1.838, 27.141], [0.084, 1.886, 29.017], [1.575, 0.931, 29.772], [1.552, 0.922, 26.552], [-1.59, 4.59, 27.194], [-1.592, 4.589, 29.159], [0.005, 3.652, 29.775], [-0.013, 3.636, 26.545], [3.172, 1.835, 27.146], [3.089, 1.883, 29.086], [4.781, 0.919, 29.821], [4.808, 0.934, 26.514], [1.585, 4.581, 27.149], [1.584, 4.486, 29.086], [3.169, 3.667, 29.778], [3.19, 3.679, 26.537]]}, "run_times": ["r²SCAN+rVV10 relaxation of a strained layer in VASP, 2 runs (32 atoms): 1,391 to 1,830 s each on 16 vCPUs (AMD EPYC, Intel Xeon).", "r²SCAN and HSE06 levels of a strained layer in VASP, 2 runs (32 atoms): 2,376 to 3,114 s each on 16 vCPUs (AMD EPYC).", "r²SCAN levels of a strained layer, without and with spin–orbit coupling, in VASP, 2 runs (32 atoms): 722 to 1,214 s each on 16 vCPUs (AMD EPYC).", "r²SCAN relaxation of the superlattice in VASP, 2 runs (96 atoms): 1,671 to 1,872 s each on 60 vCPUs (AMD EPYC)."]}